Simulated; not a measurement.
{"formula": "PbTi4S8", "space_group": "R-3m", "property": "electric field gradients and quadrupole couplings", "method": {"name": "r²SCAN", "program": "dft", "known_error": "In our tests on 74 crystals, none a known magnet or with a U, 83 quadrupole couplings lay typically 10% from the measured ones, but small ones can be far off, and in four salts with nearly degenerate d orbitals Fe's Mössbauer splittings were mostly 1.6 to 3 times too large."}, "notes": ["The gradients are for atoms at rest. Vzz is the tensor's principal value of largest size. A coupling is the size of eQVzz/h, for the isotope's tabulated quadrupole moment Q (Stone, IAEA, INDC(NDS)-0833, 2021). A site's number counts its element's sites in the structure's order.", "Spin–orbit coupling is left out, which can move the gradients at and beside Pb. In our tests it moved some heavy elements' by next to nothing, and Bi's in Bi₂Se₃ by over half.", "We haven't compared a gradient at Pb with measurement, so the known error doesn't cover it.", "The gradients are those of the magnetic state, whose order, uneven filling of the orbitals or slight distortion can give a site a gradient or an asymmetry that the structure's symmetry forbids. Where it makes a site's atoms differ, the largest is given. An NQR line leaves out the hyperfine field of that order, which would split it.", "The remaining notes are on the crystal's structure and ground state.", "Without a U, r²SCAN can turn an insulating sulfide or selenide with moments into a metal, as r²SCAN did GaV₄S₈ in our tests, though most such metals had no gap in HSE06 either.", "r²SCAN can give a metal moments that are too large, or that the real one lacks, and can choose the wrong order."], "caution": "Some of these results are doubtful; see the notes after them.", "structure": {"cell": {"a": 6.88, "c": 21.235}, "sites": [["Pb", "3a", 0, 0, 0], ["Ti", "3b", 0, 0, 0.5], ["Ti", "9d", 0.5, 0, 0.5], ["S", "6c", 0, 0, 0.2328], ["S", "18h", 0.1657, 0.8343, 0.5675]], "relaxed_in": "r²SCAN", "starting_structure": "a calculated one from the Alexandria database"}, "values": {"sites": {"Pb": {"Vzz_1e21_V_per_m2": -14.3, "asymmetry": 0.0}, "Ti1": {"Vzz_1e21_V_per_m2": -2.1, "asymmetry": 0.0, "Vzz_axis": "along c", "isotope": "49Ti", "quadrupole_coupling_size_MHz": 12.5, "highest_NQR_line_MHz": 2.68}, "Ti2": {"Vzz_1e21_V_per_m2": -2.24, "asymmetry": 0.12, "Vzz_axis": "at 50° to its shortest bond (to S)", "isotope": "49Ti", "quadrupole_coupling_size_MHz": 13.4, "highest_NQR_line_MHz": 2.86}, "S1": {"Vzz_1e21_V_per_m2": -1.48, "asymmetry": 0.0, "isotope": "33S", "quadrupole_coupling_size_MHz": 2.48, "highest_NQR_line_MHz": 1.24}, "S2": {"Vzz_1e21_V_per_m2": 2.68, "asymmetry": 0.41, "isotope": "33S", "quadrupole_coupling_size_MHz": 4.49, "highest_NQR_line_MHz": 2.31}}}, "ground_state": {"method": "r²SCAN", "program": "dft", "energy_above_hull_meV_per_atom": 9, "magnetic_order": "ferromagnetic", "kind_of_order_is_decided_in_this_method": false}, "notes_on_the_results": {"notes": ["At Ti2, a coarser mesh of k-points changes the gradient by 8%.", "At Pb, S1 and S2, a coarser mesh of k-points may change the gradient by up to a quarter, or by 0.04 × 10²¹ V/m² where it is small.", "The remaining notes are on the crystal's structure and ground state.", "The crystal lies 9 meV per atom above another structure of this formula, one built by analogy with a form of FeTi₄S₈, in space group C2/m.", "The magnetic order is undecided, since the lowest states are too close to rank with confidence."]}, "run_times": {"this_property": ["r²SCAN single point with electric field gradients, 2 runs (13 atoms, spin-polarised): 29 s (7×7×7 k-mesh) and 56 s (675 k-points) on 16 vCPUs (Intel Xeon)."]}}